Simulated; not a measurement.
{"formula": "Na2TeBr6", "space_group": "R-3", "property": "band gap under pressure", "method": {"name": "r²SCAN+rVV10, from cells of slightly less and more volume with the shape and atoms relaxed, at 0 K", "program": "dft", "known_error": "In our tests of r²SCAN on nine mostly stiff crystals without moments, the gap's dE/d ln V was on average 1.0 eV from the measured one and its dE/dP 7 meV per GPa, though a soft crystal's error per GPa can be many times that."}, "notes": ["Its molecules, chains or layers are only weakly bound to one another, so the modulus, and any slope per GPa, is rough.", "The slopes leave out spin–orbit coupling, which can change them.", "The remaining notes are on the crystal's structure and ground state.", "The gap of a halide in r²SCAN+rVV10 is typically 25 to 35% too narrow, by our tests.", "With spin–orbit coupling a gap in r²SCAN+rVV10 is usually too narrow, so it needn't be nearer the real one than the gap without."], "caution": "Some of these results are doubtful; see the notes after them.", "values": {"gap_slope_with_pressure_meV_per_GPa": -96.3, "gap_slope_with_log_volume_eV": 1.3, "least_direct_gap_slope_with_log_volume_eV": 0.83, "hydrostatic_bulk_modulus_GPa": 13.5}, "structure": {"cell": {"a": 7.161, "c": 18.58}, "sites": [["Na", "6c", 0, 0, 0.3254], ["Te", "3a", 0, 0, 0], ["Br", "18f", 0.0164, 0.3187, 0.0851]], "relaxed_in": "r²SCAN+rVV10", "starting_structure": "a calculated one, made by putting other elements into a structure from the Materials Project or the Crystallography Open Database and relaxing it with the learned potential PET-OMat"}, "ground_state": {"method": "r²SCAN+rVV10", "program": "dft", "energy_above_hull_meV_per_atom": 0, "band_gap_eV": 2.77, "band_gap_with_spin_orbit_eV": 2.49, "magnetic_order": "none"}, "notes_on_the_results": {"notes": ["With 2% less and more volume (steps of 0.02 in ln V), and the shape and atoms relaxed, the pressure changes by +0.29 and −0.25 GPa, which is a bulk modulus of 13.5 GPa. Each 1% of volume changes a by 0.24% and c by 0.52%.", "The r²SCAN+rVV10 gap changes by −26 meV when squeezed and by +26 meV when stretched, so dE/d ln V is 1.30 eV and dE/dP is −96.3 meV per GPa.", "The least direct gap changes by −17 meV when squeezed and by +16 meV when stretched, so its dE/d ln V is 0.83 eV and its dE/dP is −61.7 meV per GPa.", "A slope of under 1 eV in the volume is within the method's error, so even its sign is unsure."]}, "run_times": {"this_property": ["r²SCAN+rVV10 relaxation in a fixed cell, 5 runs (9 atoms, 162 k-points): from 5 s (1 step) to 15 s (4 steps) on 16 vCPUs (Intel Xeon), summing to 51 s.", "r²SCAN+rVV10 single point with band energies, 3 runs (9 atoms, 50 k-points, bands at 18 k-points): 10 s each on 4 vCPUs (Intel Xeon), summing to 30 s.", "Together these used 16 vCPU-minutes."]}}